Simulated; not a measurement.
{"material": "amorphous Hf₀.₉Si₀.₁O₂ on Ge", "family": "amorphous insulators on silicon, germanium and other cubic channels", "design": {"channel": "Ge", "host": "Hf", "guest": "Si", "share": 0.1, "nitrogen": 0}, "what": "one periodic stack of amorphous Hf₀.₉Si₀.₁O₂ and Ge(001), with two interfaces", "formula": "Hf37Ge88O98Si4", "method": "A stack is periodic, with two abrupt interfaces on Ge(001), and has no native oxide, interlayer, hydrogen or fixed charge. The insulator has just enough extra anions to take the electrons of the faces' cut bonds. The insulator was melted and quenched between the faces by the learned potential PET-MAD, with every mass set to 25 u, under restraints that keep the channel whole, its back bonds free of anions, the anions apart and the film unpolarised. Then r²SCAN relaxed it for up to about eight steps at one k-point, with the channel's inner planes held, and lined up the two sides by the potentials at their atoms. The insulator's edges are medians over 6 cells of the glass alone, which PET-MAD quenched and r²SCAN relaxed. They are from PBE0 with 1/ε∞ of exact exchange, in one snapshot of PET-MAD's zero-point and 300 K vibrations. The channel's edges are HSE06's at r²SCAN's lattice, with the valence edge raised as spin–orbit coupling raises r²SCAN's. The code is our DFT code, but for the channel's lattice and spin–orbit shift and the glass's ε∞, which are VASP's.", "check_against_measurements": {"summary": "This method failed its check, against internal photoemission from one group on 12 channels and photoemission from seven groups on silicon. Between channels, a change in the insulator's conduction edge over the channel's valence edge was 0.68 eV off (root mean square), where 0.5 was allowed and predicting no change gives 0.70. A change of insulator was 0.69 eV off for electrons, against 0.64, and 0.87 for holes, against 0.92. Without silica, both were about twice as far off as predicting no change. Against internal photoemission, the conduction edges of insulators other than silica lay 0.5 eV too low on silicon, on average, and 0.5 eV too high on germanium. Barriers for holes were 0.7 eV too high on average, and Al₂O₃'s and HfO₂'s on silicon 0.9 to 2.3 eV too high. Nine of the alloy channels weren't compared, SiGe among them. The channel's gap, which the barrier for electrons subtracts, is unchecked, as are the density, the permittivity and the bonds.", "properties": {}}, "caveats": ["The potential feels no long-range field, and it sets where the ions near the interface end up, and so the interface's dipole. Melting eight pairs again in r²SCAN moved their mean barriers by up to 0.7 eV, and the standard errors leave that out.", "A stack has a gap if r²SCAN gives it over 0.3 eV at its one k-point. The others are averaged in, and the mean is unsound if they are the majority.", "By our own rule, a cell is partly crystallised if its cations' strongest Bragg peak is over half a perfect crystal's. Glassy ones have 0.15 to 0.4 of it, and some lie between.", "The hybrid's gaps of these glasses can miss those of real films by about 2 eV either way. Silica's is 9.9 eV against a measured 8.9 (Afanas'ev and Stesmans, 2000)."], "against_photoemission": "This very pair wasn't compared. In the check's HfO₂ on Ge, the insulator's conduction edge over the channel's valence edge is 0.52 eV above one group's measured value, and the barrier for holes is within 0.1 eV of what follows from that group's gap of the insulator. This design may miss by another amount.", "this_stack": {"electron_barrier_ev": 3.106, "hole_barrier_ev": 2.756, "r2scan_gap_at_one_k_point_ev": 0.458}, "mean_of_all_stacks": {"electron_barrier_ev": 2.826, "hole_barrier_ev": 3.035, "percent_with_a_gap": 90.0}, "partly_crystallised": false, "strongest_bragg_peak_of_the_cations": 0.183, "mean_atom_of_the_channel_faces": {"bonds_to_insulator_anions": 2.0, "bonds_to_insulator_cations": 0.0, "bonds_along_the_face": 0.0, "share_with_under_four_bonds": 0.188}, "largest_force_left_ev_angstrom": 0.431, "quench_ps": 13.8, "structure_from_learned_potential": {"lattice_angstrom": [[11.361, 0.0, 0.0], [0.0, 11.361, 0.0], [0.0, 0.0, 34.283]], "sites_fractional": [["Ge", 0.9536, 0.9476, 0.4217], ["Ge", 0.278, 0.2388, 0.4198], ["Ge", 0.0198, 0.5155, 0.4249], ["Ge", 0.2217, 0.7364, 0.4111], ["Ge", 0.5195, 0.007, 0.4152], ["Ge", 0.7093, 0.2445, 0.4204], ["Ge", 0.5415, 0.5447, 0.4164], ["Ge", 0.7548, 0.7415, 0.4037], ["Ge", 0.1368, 0.3739, 0.3809], ["Ge", 0.3832, 0.1202, 0.3721], ["Ge", 0.1063, 0.8731, 0.3715], ["Ge", 0.3796, 0.6299, 0.3754], ["Ge", 0.6226, 0.3849, 0.3727], ["Ge", 0.8729, 0.1273, 0.3829], ["Ge", 0.624, 0.874, 0.3701], ["Ge", 0.8907, 0.61, 0.3714], ["Ge", 0.0053, 0.2492, 0.3375], ["Ge", 0.2467, 0.9985, 0.3331], ["Ge", 0.9959, 0.7462, 0.3293], ["Ge", 0.2539, 0.498, 0.3347], ["Ge", 0.5014, 0.2522, 0.3315], ["Ge", 0.7536, 0.0072, 0.3337], ["Ge", 0.4968, 0.7509, 0.3311], ["Ge", 0.7534, 0.4986, 0.3312], ["Ge", 0.125, 0.125, 0.29], ["Ge", 0.375, 0.375, 0.29], ["Ge", 0.125, 0.625, 0.29], ["Ge", 0.375, 0.875, 0.29], ["Ge", 0.625, 0.125, 0.29], ["Ge", 0.875, 0.375, 0.29], ["Ge", 0.625, 0.625, 0.29], ["Ge", 0.875, 0.875, 0.29], ["Ge", 0.0, 0.0, 0.2485], ["Ge", 0.25, 0.25, 0.2485], ["Ge", 0.0, 0.5, 0.2485], ["Ge", 0.25, 0.75, 0.2485], ["Ge", 0.5, 0.0, 0.2485], ["Ge", 0.75, 0.25, 0.2485], ["Ge", 0.5, 0.5, 0.2485], ["Ge", 0.75, 0.75, 0.2485], ["Ge", 0.125, 0.375, 0.2071], ["Ge", 0.375, 0.125, 0.2071], ["Ge", 0.125, 0.875, 0.2071], ["Ge", 0.375, 0.625, 0.2071], ["Ge", 0.625, 0.375, 0.2071], ["Ge", 0.875, 0.125, 0.2071], ["Ge", 0.625, 0.875, 0.2071], ["Ge", 0.875, 0.625, 0.2071], ["Ge", 0.0, 0.25, 0.1657], ["Ge", 0.25, 0.0, 0.1657], ["Ge", 0.0, 0.75, 0.1657], ["Ge", 0.25, 0.5, 0.1657], ["Ge", 0.5, 0.25, 0.1657], ["Ge", 0.75, 0.0, 0.1657], ["Ge", 0.5, 0.75, 0.1657], ["Ge", 0.75, 0.5, 0.1657], ["Ge", 0.125, 0.125, 0.1243], ["Ge", 0.375, 0.375, 0.1243], ["Ge", 0.125, 0.625, 0.1243], ["Ge", 0.375, 0.875, 0.1243], ["Ge", 0.625, 0.125, 0.1243], ["Ge", 0.875, 0.375, 0.1243], ["Ge", 0.625, 0.625, 0.1243], ["Ge", 0.875, 0.875, 0.1243], ["Ge", 0.999, 0.0022, 0.0791], ["Ge", 0.2537, 0.2458, 0.0832], ["Ge", 0.9926, 0.5057, 0.0842], ["Ge", 0.2531, 0.7522, 0.0823], ["Ge", 0.5057, 0.9982, 0.0825], ["Ge", 0.7489, 0.2543, 0.0802], ["Ge", 0.5042, 0.4978, 0.0821], ["Ge", 0.753, 0.7519, 0.0823], ["Ge", 0.1252, 0.3822, 0.0485], ["Ge", 0.3858, 0.1282, 0.0414], ["Ge", 0.1288, 0.8702, 0.0382], ["Ge", 0.3857, 0.6319, 0.0418], ["Ge", 0.6236, 0.379, 0.0364], ["Ge", 0.8837, 0.144, 0.0369], ["Ge", 0.6506, 0.8976, 0.0408], ["Ge", 0.8819, 0.6317, 0.0389], ["Ge", 0.0033, 0.302, 0.9962], ["Ge", 0.242, 0.0178, 0.9969], ["Ge", 0.0626, 0.6964, 0.0004], ["Ge", 0.2423, 0.5074, 0.0073], ["Ge", 0.4537, 0.2973, 0.9907], ["Ge", 0.7632, 0.0594, 0.984], ["Ge", 0.5265, 0.7573, 0.0047], ["Ge", 0.7362, 0.5306, 0.9958], ["O", 0.5418, 0.5974, 0.9184], ["O", 0.3015, 0.345, 0.9], ["Hf", 0.9982, 0.2222, 0.8653], ["Hf", 0.8185, 0.6097, 0.8209], ["O", 0.7411, 0.3039, 0.6876], ["Hf", 0.2401, 0.989, 0.8783], ["Hf", 0.046, 0.8935, 0.7874], ["O", 0.4124, 0.7244, 0.8505], ["O", 0.0769, 0.3196, 0.9488], ["Si", 0.5722, 0.8329, 0.5966], ["Hf", 0.7799, 0.8882, 0.661], ["Hf", 0.4912, 0.9878, 0.68], ["O", 0.1357, 0.8986, 0.8434], ["Hf", 0.4608, 0.0154, 0.519], ["O", 0.6041, 0.3768, 0.6154], ["Si", 0.8667, 0.3633, 0.704], ["Hf", 0.5668, 0.8178, 0.8416], ["O", 0.7528, 0.0674, 0.7667], ["O", 0.9146, 0.4244, 0.9817], ["O", 0.8726, 0.3225, 0.8969], ["O", 0.5309, 0.3812, 0.9562], ["O", 0.8943, 0.2537, 0.734], ["O", 0.502, 0.0897, 0.7886], ["O", 0.3797, 0.2639, 0.7622], ["O", 0.6534, 0.65, 0.4302], ["O", 0.8441, 0.839, 0.433], ["Hf", 0.4791, 0.0135, 0.9395], ["O", 0.4921, 0.8835, 0.6334], ["O", 0.6138, 0.293, 0.7663], ["O", 0.8693, 0.0288, 0.6901], ["Hf", 0.5065, 0.1023, 0.8468], ["Hf", 0.7971, 0.056, 0.8217], ["O", 0.1403, 0.6343, 0.8454], ["O", 0.2874, 0.0035, 0.5194], ["O", 0.6601, 0.0868, 0.6571], ["O", 0.8571, 0.1088, 0.8788], ["O", 0.6274, 0.6491, 0.9876], ["Hf", 0.2758, 0.7443, 0.7222], ["Hf", 0.1999, 0.4897, 0.8794], ["O", 0.082, 0.5813, 0.917], ["O", 0.0239, 0.9585, 0.4675], ["O", 0.2777, 0.3655, 0.6751], ["O", 0.5495, 0.5912, 0.7055], ["O", 0.3069, 0.6015, 0.7661], ["O", 0.883, 0.9776, 0.9625], ["O", 0.6163, 0.0059, 0.9757], ["Hf", 0.7273, 0.2184, 0.9011], ["O", 0.9839, 0.3982, 0.6808], ["O", 0.1323, 0.0801, 0.6623], ["O", 0.555, 0.4988, 0.779], ["O", 0.3197, 0.1113, 0.8434], ["O", 0.3729, 0.279, 0.4573], ["Hf", 0.0885, 0.746, 0.8899], ["O", 0.9647, 0.6551, 0.7923], ["O", 0.5084, 0.4382, 0.5365], ["O", 0.6386, 0.1054, 0.422], ["O", 0.7072, 0.8615, 0.6105], ["Hf", 0.4742, 0.4372, 0.9046], ["Hf", 0.399, 0.4948, 0.6728], ["O", 0.7537, 0.1914, 0.9578], ["O", 0.5036, 0.1781, 0.5215], ["O", 0.2408, 0.8096, 0.9064], ["O", 0.5793, 0.8054, 0.9009], ["O", 0.4077, 0.18, 0.9568], ["O", 0.9472, 0.856, 0.6511], ["O", 0.7729, 0.5314, 0.9447], ["Hf", 0.1974, 0.9768, 0.4719], ["O", 0.5299, 0.745, 0.7862], ["O", 0.4002, 0.5225, 0.618], ["O", 0.136, 0.2319, 0.8189], ["O", 0.7868, 0.7806, 0.9427], ["O", 0.517, 0.3699, 0.6931], ["Hf", 0.6316, 0.4478, 0.7301], ["Hf", 0.0416, 0.9491, 0.6872], ["O", 0.4263, 0.1605, 0.6489], ["O", 0.4947, 0.4872, 0.4592], ["O", 0.1286, 0.6291, 0.433], ["Hf", 0.2266, 0.2234, 0.9392], ["O", 0.8629, 0.5926, 0.8805], ["O", 0.4627, 0.2799, 0.8417], ["O", 0.4232, 0.9552, 0.8823], ["O", 0.4382, 0.8103, 0.7133], ["O", 0.1721, 0.7701, 0.7719], ["O", 0.6738, 0.198, 0.8396], ["Hf", 0.7497, 0.1257, 0.7148], ["O", 0.0575, 0.3915, 0.8735], ["O", 0.6933, 0.7014, 0.8488], ["O", 0.3442, 0.0404, 0.7076], ["O", 0.4775, 0.9727, 0.4629], ["O", 0.638, 0.3697, 0.8871], ["O", 0.8112, 0.4835, 0.7237], ["O", 0.7665, 0.7338, 0.6933], ["Hf", 0.5115, 0.3321, 0.4904], ["O", 0.1077, 0.417, 0.7666], ["O", 0.2011, 0.1154, 0.4388], ["Hf", 0.1358, 0.5885, 0.7864], ["O", 0.1507, 0.2511, 0.7212], ["O", 0.3306, 0.5693, 0.911], ["Hf", 0.6204, 0.3723, 0.8257], ["O", 0.6418, 0.9147, 0.7067], ["Hf", 0.6064, 0.7501, 0.7296], ["O", 0.177, 0.8412, 0.6914], ["O", 0.159, 0.1475, 0.9893], ["Hf", 0.264, 0.1698, 0.6819], ["O", 0.7481, 0.6782, 0.7667], ["Hf", 0.897, 0.6786, 0.7316], ["Hf", 0.937, 0.4666, 0.9215], ["O", 0.0704, 0.0434, 0.7582], ["Hf", 0.0456, 0.2166, 0.7675], ["O", 0.7743, 0.449, 0.8141], ["Hf", 0.7052, 0.6659, 0.9098], ["O", 0.3072, 0.3717, 0.9838], ["O", 0.5559, 0.146, 0.7158], ["O", 0.2624, 0.8329, 0.4489], ["O", 0.6388, 0.9726, 0.8378], ["O", 0.5721, 0.1162, 0.904], ["Hf", 0.3054, 0.2807, 0.815], ["O", 0.2796, 0.4596, 0.8253], ["O", 0.4445, 0.8246, 0.9639], ["O", 0.5678, 0.6893, 0.5887], ["O", 0.9641, 0.8386, 0.7358], ["O", 0.283, 0.0152, 0.9428], ["O", 0.9229, 0.1901, 0.8126], ["Si", 0.5071, 0.1949, 0.7578], ["Hf", 0.5392, 0.5138, 0.5855], ["Hf", 0.5781, 0.2464, 0.653], ["O", 0.1347, 0.1331, 0.8958], ["O", 0.8972, 0.9147, 0.815], ["O", 0.9564, 0.8615, 0.8956], ["Hf", 0.4331, 0.5982, 0.8063], ["O", 0.6713, 0.3021, 0.466], ["O", 0.2644, 0.5866, 0.6928], ["O", 0.059, 0.5966, 0.7264], ["O", 0.5334, 0.9071, 0.5576], ["Si", 0.9049, 0.8557, 0.9395], ["Hf", 0.4124, 0.7291, 0.9106], ["O", 0.0194, 0.776, 0.9562], ["O", 0.5083, 0.5012, 0.8487], ["Hf", 0.1365, 0.4356, 0.7075]]}, "structure_after_r2scan": {"lattice_angstrom": [[11.361, 0.0, 0.0], [0.0, 11.361, 0.0], [0.0, 0.0, 34.283]], "sites_fractional": [["Ge", 0.9511, 0.9464, 0.4206], ["Ge", 0.2728, 0.2366, 0.4188], ["Ge", 0.0214, 0.5175, 0.4316], ["Ge", 0.2219, 0.7382, 0.4113], ["Ge", 0.5164, 0.0011, 0.4143], ["Ge", 0.7059, 0.2405, 0.4195], ["Ge", 0.5414, 0.5423, 0.4176], ["Ge", 0.7535, 0.7379, 0.4027], ["Ge", 0.1312, 0.3767, 0.3806], ["Ge", 0.3795, 0.1177, 0.3712], ["Ge", 0.1057, 0.8713, 0.3707], ["Ge", 0.379, 0.6281, 0.3759], ["Ge", 0.623, 0.385, 0.3724], ["Ge", 0.8717, 0.1261, 0.3822], ["Ge", 0.6228, 0.8713, 0.3684], ["Ge", 0.8949, 0.6028, 0.3725], ["Ge", 0.005, 0.2502, 0.3369], ["Ge", 0.2445, 0.9967, 0.3324], ["Ge", 0.9928, 0.7429, 0.3297], ["Ge", 0.2516, 0.4967, 0.3349], ["Ge", 0.5009, 0.2512, 0.3321], ["Ge", 0.753, 0.0065, 0.3336], ["Ge", 0.4944, 0.7475, 0.3305], ["Ge", 0.7534, 0.4996, 0.3311], ["Ge", 0.125, 0.125, 0.29], ["Ge", 0.375, 0.375, 0.29], ["Ge", 0.125, 0.625, 0.29], ["Ge", 0.375, 0.875, 0.29], ["Ge", 0.625, 0.125, 0.29], ["Ge", 0.875, 0.375, 0.29], ["Ge", 0.625, 0.625, 0.29], ["Ge", 0.875, 0.875, 0.29], ["Ge", 0.0, 0.0, 0.2485], ["Ge", 0.25, 0.25, 0.2485], ["Ge", 0.0, 0.5, 0.2485], ["Ge", 0.25, 0.75, 0.2485], ["Ge", 0.5, 0.0, 0.2485], ["Ge", 0.75, 0.25, 0.2485], ["Ge", 0.5, 0.5, 0.2485], ["Ge", 0.75, 0.75, 0.2485], ["Ge", 0.125, 0.375, 0.2071], ["Ge", 0.375, 0.125, 0.2071], ["Ge", 0.125, 0.875, 0.2071], ["Ge", 0.375, 0.625, 0.2071], ["Ge", 0.625, 0.375, 0.2071], ["Ge", 0.875, 0.125, 0.2071], ["Ge", 0.625, 0.875, 0.2071], ["Ge", 0.875, 0.625, 0.2071], ["Ge", 0.0, 0.25, 0.1657], ["Ge", 0.25, 0.0, 0.1657], ["Ge", 0.0, 0.75, 0.1657], ["Ge", 0.25, 0.5, 0.1657], ["Ge", 0.5, 0.25, 0.1657], ["Ge", 0.75, 0.0, 0.1657], ["Ge", 0.5, 0.75, 0.1657], ["Ge", 0.75, 0.5, 0.1657], ["Ge", 0.125, 0.125, 0.1243], ["Ge", 0.375, 0.375, 0.1243], ["Ge", 0.125, 0.625, 0.1243], ["Ge", 0.375, 0.875, 0.1243], ["Ge", 0.625, 0.125, 0.1243], ["Ge", 0.875, 0.375, 0.1243], ["Ge", 0.625, 0.625, 0.1243], ["Ge", 0.875, 0.875, 0.1243], ["Ge", 0.001, 0.9982, 0.0811], ["Ge", 0.2487, 0.2484, 0.0839], ["Ge", 0.99, 0.5062, 0.0849], ["Ge", 0.2525, 0.7501, 0.0813], ["Ge", 0.4961, 0.0059, 0.0834], ["Ge", 0.7452, 0.2563, 0.081], ["Ge", 0.5069, 0.494, 0.0817], ["Ge", 0.7522, 0.7544, 0.0802], ["Ge", 0.115, 0.3772, 0.0482], ["Ge", 0.3673, 0.1233, 0.0408], ["Ge", 0.114, 0.8574, 0.0379], ["Ge", 0.3764, 0.6149, 0.0411], ["Ge", 0.6106, 0.3649, 0.0341], ["Ge", 0.8809, 0.1358, 0.0416], ["Ge", 0.6108, 0.8771, 0.0416], ["Ge", 0.875, 0.624, 0.0382], ["Ge", 0.9987, 0.2764, 0.9998], ["Ge", 0.2156, 0.0115, 0.0011], ["Ge", 0.0511, 0.681, 0.9996], ["Ge", 0.2332, 0.4939, 0.0064], ["Ge", 0.4327, 0.2716, 0.9906], ["Ge", 0.7803, 0.0397, 0.9896], ["Ge", 0.507, 0.7369, 0.0021], ["Ge", 0.7596, 0.4882, 0.996], ["O", 0.5157, 0.5779, 0.9235], ["O", 0.2839, 0.316, 0.9005], ["Hf", 0.9677, 0.1919, 0.8637], ["Hf", 0.8001, 0.5784, 0.8252], ["O", 0.7004, 0.2764, 0.6894], ["Hf", 0.1881, 0.95, 0.8806], ["Hf", 0.023, 0.8611, 0.7853], ["O", 0.3969, 0.6944, 0.8512], ["O", 0.0544, 0.3022, 0.95], ["Si", 0.5386, 0.8122, 0.5976], ["Hf", 0.7543, 0.8428, 0.6629], ["Hf", 0.4563, 0.949, 0.683], ["O", 0.1241, 0.8861, 0.8339], ["Hf", 0.4557, 0.0023, 0.518], ["O", 0.5218, 0.3712, 0.6268], ["Si", 0.8286, 0.33, 0.706], ["Hf", 0.558, 0.7729, 0.8422], ["O", 0.7215, 0.028, 0.7665], ["O", 0.8854, 0.3887, 0.9822], ["O", 0.8454, 0.2938, 0.897], ["O", 0.5245, 0.3442, 0.9578], ["O", 0.8599, 0.2144, 0.733], ["O", 0.4703, 0.0482, 0.7904], ["O", 0.3433, 0.2187, 0.7639], ["O", 0.6535, 0.6481, 0.4299], ["O", 0.8408, 0.839, 0.4307], ["Hf", 0.4344, 0.9832, 0.9387], ["O", 0.4548, 0.8599, 0.6335], ["O", 0.5788, 0.2552, 0.769], ["O", 0.8379, 0.9856, 0.6903], ["Hf", 0.4767, 0.0657, 0.8483], ["Hf", 0.7695, 0.0199, 0.8211], ["O", 0.1241, 0.6001, 0.8459], ["O", 0.2833, 0.0054, 0.5175], ["O", 0.6264, 0.062, 0.6588], ["O", 0.8328, 0.0756, 0.8787], ["O", 0.6338, 0.6742, 0.981], ["Hf", 0.2501, 0.7012, 0.7214], ["Hf", 0.1848, 0.4554, 0.8791], ["O", 0.0757, 0.5397, 0.9212], ["O", 0.0158, 0.9585, 0.467], ["O", 0.2318, 0.3216, 0.667], ["O", 0.5326, 0.5601, 0.7084], ["O", 0.2842, 0.5682, 0.7672], ["O", 0.9009, 0.9546, 0.9698], ["O", 0.647, 0.9585, 0.9968], ["Hf", 0.7013, 0.1822, 0.9016], ["O", 0.9433, 0.3662, 0.6815], ["O", 0.0981, 0.0353, 0.6602], ["O", 0.5307, 0.4626, 0.7822], ["O", 0.2905, 0.0823, 0.8504], ["O", 0.3709, 0.2733, 0.4559], ["Hf", 0.0497, 0.6917, 0.8911], ["O", 0.943, 0.61, 0.7927], ["O", 0.49, 0.4157, 0.5377], ["O", 0.6311, 0.1049, 0.4159], ["O", 0.6736, 0.8275, 0.6132], ["Hf", 0.4565, 0.4181, 0.9093], ["Hf", 0.3575, 0.4391, 0.6642], ["O", 0.7346, 0.1462, 0.9573], ["O", 0.5059, 0.1626, 0.5194], ["O", 0.2083, 0.7694, 0.9038], ["O", 0.5473, 0.7876, 0.9021], ["O", 0.3786, 0.1563, 0.9553], ["O", 0.9197, 0.8122, 0.6504], ["O", 0.7732, 0.5258, 0.944], ["Hf", 0.1885, 0.9793, 0.4713], ["O", 0.509, 0.7051, 0.7881], ["O", 0.3372, 0.5065, 0.6121], ["O", 0.1038, 0.192, 0.818], ["O", 0.7841, 0.8047, 0.9256], ["O", 0.4667, 0.3318, 0.6989], ["Hf", 0.593, 0.4113, 0.7308], ["Hf", 0.0133, 0.9036, 0.6866], ["O", 0.3894, 0.1236, 0.6504], ["O", 0.5023, 0.4789, 0.4605], ["O", 0.1314, 0.6316, 0.4336], ["Hf", 0.2008, 0.1972, 0.9367], ["O", 0.893, 0.5846, 0.8785], ["O", 0.4383, 0.2401, 0.8394], ["O", 0.3756, 0.9222, 0.8886], ["O", 0.4115, 0.7769, 0.7149], ["O", 0.1428, 0.73, 0.7699], ["O", 0.6467, 0.1602, 0.8415], ["Hf", 0.7194, 0.0868, 0.7143], ["O", 0.0383, 0.3581, 0.8745], ["O", 0.6767, 0.6579, 0.8587], ["O", 0.3061, 0.0022, 0.7083], ["O", 0.484, 0.9612, 0.4622], ["O", 0.608, 0.3322, 0.8889], ["O", 0.7769, 0.4469, 0.7284], ["O", 0.7407, 0.6925, 0.6961], ["Hf", 0.508, 0.3194, 0.49], ["O", 0.0774, 0.3778, 0.7653], ["O", 0.1912, 0.116, 0.4375], ["Hf", 0.1131, 0.5484, 0.7866], ["O", 0.1162, 0.2161, 0.7188], ["O", 0.3095, 0.5428, 0.9102], ["Hf", 0.5919, 0.338, 0.8278], ["O", 0.6144, 0.8781, 0.7062], ["Hf", 0.5829, 0.7146, 0.7317], ["O", 0.1502, 0.797, 0.6902], ["O", 0.1343, 0.1434, 0.9913], ["Hf", 0.225, 0.1278, 0.6807], ["O", 0.7276, 0.6525, 0.7722], ["Hf", 0.8707, 0.6375, 0.7346], ["Hf", 0.9262, 0.4324, 0.9209], ["O", 0.0385, 0.0095, 0.7546], ["Hf", 0.0144, 0.1817, 0.7664], ["O", 0.7489, 0.4194, 0.8219], ["Hf", 0.6763, 0.667, 0.9216], ["O", 0.2971, 0.3644, 0.9816], ["O", 0.5213, 0.1091, 0.7175], ["O", 0.26, 0.8399, 0.4479], ["O", 0.6114, 0.9342, 0.8383], ["O", 0.5486, 0.0718, 0.9065], ["Hf", 0.2754, 0.2387, 0.8169], ["O", 0.2514, 0.42, 0.8241], ["O", 0.4192, 0.8144, 0.965], ["O", 0.5239, 0.6705, 0.5887], ["O", 0.9368, 0.798, 0.7351], ["O", 0.2445, 0.9935, 0.9475], ["O", 0.8894, 0.1579, 0.8112], ["Si", 0.474, 0.1561, 0.7602], ["Hf", 0.4873, 0.4993, 0.5864], ["Hf", 0.5342, 0.2128, 0.6583], ["O", 0.0997, 0.1093, 0.8968], ["O", 0.8754, 0.8803, 0.8157], ["O", 0.998, 0.8704, 0.8998], ["Hf", 0.408, 0.5621, 0.8077], ["O", 0.6701, 0.2906, 0.466], ["O", 0.2445, 0.538, 0.6936], ["O", 0.0337, 0.5582, 0.7258], ["O", 0.513, 0.8922, 0.5587], ["Si", 0.9115, 0.853, 0.9372], ["Hf", 0.3796, 0.7074, 0.9093], ["O", 0.987, 0.7344, 0.9538], ["O", 0.4762, 0.4649, 0.8518], ["Hf", 0.1021, 0.3983, 0.7055]]}, "definitions": "The barrier for holes is the channel's valence edge less the insulator's, and that for electrons is the insulator's conduction edge less the channel's. By our own rule, the glass's valence edge passes over one filled level for every 20 anions, which in oxides usually puts it 0.2 to 0.7 eV under the highest, and with nitrogen can put it further. Its conduction edge passes over up to as many empty levels that are spread over fewer than ten atoms.", "run_times": ["r²SCAN and HSE06 on the channel's crystal in our DFT code (8 atoms): 44 s on 16 vCPUs (Intel Xeon).", "melt, quench and vibrations of the glass with PET-MAD, 6 runs (99 atoms): 1,576 to 2,757 s each on 4 vCPUs (AMD EPYC).", "r²SCAN relaxation of the glass in our DFT code, 6 runs (99 atoms): 158 to 299 s each on 16 vCPUs (AMD EPYC, Intel Xeon).", "levels of the glass in our DFT code, once with HSE06 and twice with dielectric-dependent PBE0, 6 runs (99 atoms): 419 to 753 s each on 16 vCPUs (AMD EPYC, Intel Xeon).", "melt and quench of the insulator on the channel with PET-MAD, 10 runs (227 atoms): 468 to 1,348 s each on 16 vCPUs (AMD EPYC, Intel Xeon).", "r²SCAN relaxation of the stack in our DFT code, 10 runs (227 atoms): 313 to 645 s each on 16 vCPUs (AMD EPYC, Intel Xeon)."]}